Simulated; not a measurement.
{"formula": "K2RuONI5", "space_group": "Pnma", "property": "Bader charges", "method": {"name": "r²SCAN+rVV10, with Bader's analysis of the density", "program": "our DFT code", "known_error": "In our tests on over 100 crystals, our DFT code's and VASP's mean charges of an element differed by 0.01 e in the median, and by about 0.3 e at most, in perchlorates, where our DFT code's match a calculation with all the electrons."}, "notes": ["Sites are numbered by element in the order of the structure's list, and are given only where an element's atoms differ by 0.05 e or more.", "A Bader charge is not an oxidation state: in a salt it's usually smaller, and in an alloy it also counts how the atoms share the space.", "Our own script averages the atoms' charges, and gives any maximum of the density on a bond between two like atoms of a non-metal or metalloid to those atoms.", "The values leave out spin–orbit coupling.", "The remaining notes are on the crystal's structure and ground state.", "The gap of a halide in r²SCAN+rVV10 is typically 25 to 35% too narrow, by our tests.", "With spin–orbit coupling a gap in r²SCAN+rVV10 is usually too narrow, so it needn't be nearer the real one than the gap without."], "caution": "The crystal's structure or ground state is in some doubt; see the notes after the results.", "values": {"mean_charges_e": {"K": 0.85, "Ru": 0.83, "O": -0.4, "N": 0.17, "I": -0.46}, "charges_of_unlike_sites_e": {"I1": -0.47, "I2": -0.43, "I3": -0.51, "I4": -0.45}, "mean_basin_volumes_Å3": {"K": 23.6, "Ru": 15.2, "O": 15.8, "N": 11.1, "I": 47.3}}, "structure": {"cell": {"a": 14.663, "b": 11.529, "c": 7.714}, "sites": [["K", "8d", 0.1415, 0.0006, 0.1537], ["Ru", "4c", 0.1081, 0.25, 0.6816], ["O", "4c", 0.4673, 0.25, 0.0757], ["N", "4c", 0.0195, 0.25, 0.535], ["I", "4c", 0.0017, 0.25, 0.9735], ["I", "4c", 0.2218, 0.25, 0.4001], ["I", "4c", 0.261, 0.25, 0.8877], ["I", "8d", 0.1104, 0.0129, 0.6879]], "relaxed_in": "r²SCAN+rVV10", "starting_structure": "a calculated one from the Materials Project"}, "ground_state": {"method": "r²SCAN+rVV10", "program": "our DFT code", "energy_above_hull_meV_per_atom": 59, "magnetic_order": "none"}, "notes_on_the_results": {"notes": ["The remaining notes are on the crystal's structure and ground state.", "The ground state's band edges weren't searched for again with spin–orbit coupling, so its gap with that may be too wide."]}, "run_times": {"this_property": ["Our DFT code, r²SCAN+rVV10 single point with Bader charges (40 atoms, 36 k-points): 77 s on 16 vCPUs (Intel Xeon)."]}}